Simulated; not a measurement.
{"material": "amorphous SrO on GaN", "family": "amorphous insulators on GaN and silicon carbide", "design": {"channel": "GaN", "host": "Sr", "guest": null, "share": 0.2, "nitrogen": 0}, "what": "one periodic stack of amorphous SrO and GaN(0001), with two interfaces", "formula": "Ga120Sr53H18N120O62", "method": "Quenched from the melt with the learned potential PET-MAD, and partly relaxed in r²SCAN with the channel's inner planes held. The barriers use this stack's line-up, HSE06 edges for the channel, and dielectric-dependent PBE0 edges for the vibrating glass. The channel is two mirrored halves, whose backs are capped with hydrogen and face each other across a gap.", "check_against_measurements": {"summary": "Barriers for holes were compared with 18 photoemission values from three groups, mostly of simple oxides on GaN. A change of insulator within one group's values was 0.63 eV off, against 1.03 eV for predicting no change, but among the metal oxides alone it was hardly better than predicting no change. Barriers for electrons failed the same check (1.6 eV off, no better than no change), and oxynitrides, the interface's own dipole and the other properties are unchecked.", "properties": {"barrier for holes": {"bar": "missed, with an error in a change of 0.63 eV, where 0.5 was allowed and predicting no change gives 1.03", "least_change_taken_as_resolved": "0.65 eV"}}, "failed": {"barrier for electrons": "an error in a change of 1.63 eV, against a bar of 0.50 and 1.60 for predicting no change"}}, "known_limit": "Against 12 measured cases on GaN and SiC, ten of this method's conduction edges were within about 0.8 eV, as often high as low. MgO's was about 3 eV too low, and that of an oxide of Al and Ti 1.5 eV too high. So a change in the barrier for electrons between insulators was no better than predicting none.", "caveats": ["By our own rule, a cell is partly crystallised if its cations' strongest Bragg peak is over half a perfect crystal's. Glassy ones have 0.15 to 0.4 of it, and some lie between.", "The hybrid's gaps of these glasses can miss those of real films by about 2 eV either way. Silica's is 9.9 eV against a measured 8.9 (Afanas'ev and Stesmans, 2000), and MgO's barriers on GaN are 2.3 eV for holes and 0.1 for electrons, against a measured 1.2 and 2.8 (Supardan and colleagues, 2019)."], "quench_ps": 13.8, "partly_crystallised": false, "strongest_bragg_peak_of_the_cations": 0.391, "barriers_ev": {"electrons": 0.568, "holes": 0.403}, "r2scan_gap_at_one_k_point_ev": 1.877, "largest_force_left_ev_angstrom": 0.071, "structure_from_learned_potential": {"lattice_angstrom": [[9.567, 5.524, 0.0], [-9.567, 5.524, 0.0], [0.0, 0.0, 52.766]], "sites_fractional": [["Ga", 0.0013, 0.5005, 0.5237], ["Ga", 0.1764, 0.8456, 0.5345], ["Ga", 0.9886, 0.992, 0.533], ["Ga", 0.1827, 0.3297, 0.5346], ["Ga", 0.3218, 0.657, 0.5345], ["Ga", 0.3347, 0.1691, 0.5263], ["Ga", 0.5082, 0.5162, 0.5348], ["Ga", 0.667, 0.8319, 0.5252], ["Ga", 0.5136, 0.9966, 0.5344], ["Ga", 0.6541, 0.323, 0.534], ["Ga", 0.8464, 0.6616, 0.5334], ["Ga", 0.8415, 0.179, 0.5338], ["N", 0.1667, 0.6745, 0.5195], ["N", 0.3476, 0.0056, 0.5202], ["N", 0.16, 0.1561, 0.5193], ["N", 0.3369, 0.5012, 0.5205], ["N", 0.4929, 0.8223, 0.5196], ["N", 0.499, 0.3426, 0.52], ["N", 0.6813, 0.6702, 0.5194], ["N", 0.8309, 0.0067, 0.5193], ["N", 0.6701, 0.167, 0.5204], ["N", 0.8256, 0.4874, 0.519], ["N", 0.0051, 0.8342, 0.5204], ["N", 0.0152, 0.3372, 0.5197], ["Ga", 0.1695, 0.6704, 0.4822], ["Ga", 0.3353, 0.9992, 0.4827], ["Ga", 0.1644, 0.1655, 0.4822], ["Ga", 0.3338, 0.5002, 0.4836], ["Ga", 0.4971, 0.832, 0.4824], ["Ga", 0.5016, 0.3364, 0.4826], ["Ga", 0.6682, 0.6649, 0.4823], ["Ga", 0.8347, 0.0026, 0.4821], ["Ga", 0.667, 0.1667, 0.4835], ["Ga", 0.8299, 0.4983, 0.4819], ["Ga", 0.0009, 0.8334, 0.4834], ["Ga", 0.002, 0.3312, 0.4823], ["N", 0.0, 0.5, 0.4704], ["N", 0.1667, 0.8333, 0.4704], ["N", 0.0, 0.0, 0.4704], ["N", 0.1667, 0.3333, 0.4704], ["N", 0.3333, 0.6667, 0.4704], ["N", 0.3333, 0.1667, 0.4704], ["N", 0.5, 0.5, 0.4704], ["N", 0.6667, 0.8333, 0.4704], ["N", 0.5, 0.0, 0.4704], ["N", 0.6667, 0.3333, 0.4704], ["N", 0.8333, 0.6667, 0.4704], ["N", 0.8333, 0.1667, 0.4704], ["Ga", 0.0, 0.5, 0.4333], ["Ga", 0.1667, 0.8333, 0.4333], ["Ga", 0.0, 0.0, 0.4333], ["Ga", 0.1667, 0.3333, 0.4333], ["Ga", 0.3333, 0.6667, 0.4333], ["Ga", 0.3333, 0.1667, 0.4333], ["Ga", 0.5, 0.5, 0.4333], ["Ga", 0.6667, 0.8333, 0.4333], ["Ga", 0.5, 0.0, 0.4333], ["Ga", 0.6667, 0.3333, 0.4333], ["Ga", 0.8333, 0.6667, 0.4333], ["Ga", 0.8333, 0.1667, 0.4333], ["N", 0.1667, 0.6667, 0.4212], ["N", 0.3333, 1.0, 0.4212], ["N", 0.1667, 0.1667, 0.4212], ["N", 0.3333, 0.5, 0.4212], ["N", 0.5, 0.8333, 0.4212], ["N", 0.5, 0.3333, 0.4212], ["N", 0.6667, 0.6667, 0.4212], ["N", 0.8333, 1.0, 0.4212], ["N", 0.6667, 0.1667, 0.4212], ["N", 0.8333, 0.5, 0.4212], ["N", 0.0, 0.8333, 0.4212], ["N", 1.0, 0.3333, 0.4212], ["Ga", 0.1667, 0.6667, 0.3841], ["Ga", 0.3333, 1.0, 0.3841], ["Ga", 0.1667, 0.1667, 0.3841], ["Ga", 0.3333, 0.5, 0.3841], ["Ga", 0.5, 0.8333, 0.3841], ["Ga", 0.5, 0.3333, 0.3841], ["Ga", 0.6667, 0.6667, 0.3841], ["Ga", 0.8333, 1.0, 0.3841], ["Ga", 0.6667, 0.1667, 0.3841], ["Ga", 0.8333, 0.5, 0.3841], ["Ga", 0.0, 0.8333, 0.3841], ["Ga", 1.0, 0.3333, 0.3841], ["N", 0.0, 0.5, 0.3719], ["N", 0.1667, 0.8333, 0.3719], ["N", 0.0, 0.0, 0.3719], ["N", 0.1667, 0.3333, 0.3719], ["N", 0.3333, 0.6667, 0.3719], ["N", 0.3333, 0.1667, 0.3719], ["N", 0.5, 0.5, 0.3719], ["N", 0.6667, 0.8333, 0.3719], ["N", 0.5, 0.0, 0.3719], ["N", 0.6667, 0.3333, 0.3719], ["N", 0.8333, 0.6667, 0.3719], ["N", 0.8333, 0.1667, 0.3719], ["Ga", 0.0, 0.5, 0.3349], ["Ga", 0.1667, 0.8333, 0.3349], ["Ga", 0.0, 0.0, 0.3349], ["Ga", 0.1667, 0.3333, 0.3349], ["Ga", 0.3333, 0.6667, 0.3349], ["Ga", 0.3333, 0.1667, 0.3349], ["Ga", 0.5, 0.5, 0.3349], ["Ga", 0.6667, 0.8333, 0.3349], ["Ga", 0.5, 0.0, 0.3349], ["Ga", 0.6667, 0.3333, 0.3349], ["Ga", 0.8333, 0.6667, 0.3349], ["Ga", 0.8333, 0.1667, 0.3349], ["N", 0.1667, 0.6667, 0.3227], ["N", 0.3333, 1.0, 0.3227], ["N", 0.1667, 0.1667, 0.3227], ["N", 0.3333, 0.5, 0.3227], ["N", 0.5, 0.8333, 0.3227], ["N", 0.5, 0.3333, 0.3227], ["N", 0.6667, 0.6667, 0.3227], ["N", 0.8333, 1.0, 0.3227], ["N", 0.6667, 0.1667, 0.3227], ["N", 0.8333, 0.5, 0.3227], ["N", 0.0, 0.8333, 0.3227], ["N", 1.0, 0.3333, 0.3227], ["H", 0.3333, 1.0, 0.3034], ["H", 0.1667, 0.1667, 0.3034], ["H", 0.3333, 0.5, 0.3034], ["H", 0.5, 0.8333, 0.3034], ["H", 0.6667, 0.6667, 0.3034], ["H", 0.6667, 0.1667, 0.3034], ["H", 0.8333, 0.5, 0.3034], ["H", 0.0, 0.8333, 0.3034], ["H", 1.0, 0.3333, 0.3034], ["Ga", 0.9852, 0.4898, 0.9978], ["Ga", 0.1766, 0.8285, 0.9975], ["Ga", 0.9992, 0.0007, 0.0079], ["Ga", 0.1715, 0.3487, 0.9971], ["Ga", 0.3319, 0.665, 0.0053], ["Ga", 0.3189, 0.1574, 0.998], ["Ga", 0.5087, 0.4947, 0.9976], ["Ga", 0.6513, 0.8232, 0.9979], ["Ga", 0.5036, 0.0116, 0.9979], ["Ga", 0.6664, 0.3332, 0.008], ["Ga", 0.8371, 0.6781, 0.9976], ["Ga", 0.8425, 0.1608, 0.9979], ["N", 0.1579, 0.6548, 0.0121], ["N", 0.3327, 0.9996, 0.0115], ["N", 0.1633, 0.1758, 0.0123], ["N", 0.3446, 0.5028, 0.0121], ["N", 0.4951, 0.8397, 0.0121], ["N", 0.4912, 0.3216, 0.0125], ["N", 0.6668, 0.6663, 0.0113], ["N", 0.8234, 0.9875, 0.0126], ["N", 0.6773, 0.1687, 0.0123], ["N", 0.8303, 0.5079, 0.0126], ["N", 0.0104, 0.836, 0.0119], ["N", 0.9998, 0.3328, 0.0114], ["Ga", 0.1642, 0.6651, 0.0493], ["Ga", 0.3333, 0.9999, 0.0483], ["Ga", 0.1689, 0.1706, 0.0496], ["Ga", 0.3348, 0.4988, 0.0493], ["Ga", 0.5008, 0.8356, 0.0493], ["Ga", 0.4965, 0.3321, 0.0496], ["Ga", 0.6668, 0.6667, 0.0482], ["Ga", 0.8296, 0.9984, 0.0497], ["Ga", 0.6681, 0.1644, 0.0496], ["Ga", 0.8356, 0.5035, 0.0497], ["Ga", 0.0015, 0.8311, 0.0494], ["Ga", 0.0003, 0.3333, 0.0482], ["N", 0.0, 0.5, 0.0614], ["N", 0.1667, 0.8333, 0.0614], ["N", 0.0, 0.0, 0.0614], ["N", 0.1667, 0.3333, 0.0614], ["N", 0.3333, 0.6667, 0.0614], ["N", 0.3333, 0.1667, 0.0614], ["N", 0.5, 0.5, 0.0614], ["N", 0.6667, 0.8333, 0.0614], ["N", 0.5, 0.0, 0.0614], ["N", 0.6667, 0.3333, 0.0614], ["N", 0.8333, 0.6667, 0.0614], ["N", 0.8333, 0.1667, 0.0614], ["Ga", 0.0, 0.5, 0.0984], ["Ga", 0.1667, 0.8333, 0.0984], ["Ga", 0.0, 0.0, 0.0984], ["Ga", 0.1667, 0.3333, 0.0984], ["Ga", 0.3333, 0.6667, 0.0984], ["Ga", 0.3333, 0.1667, 0.0984], ["Ga", 0.5, 0.5, 0.0984], ["Ga", 0.6667, 0.8333, 0.0984], ["Ga", 0.5, 0.0, 0.0984], ["Ga", 0.6667, 0.3333, 0.0984], ["Ga", 0.8333, 0.6667, 0.0984], ["Ga", 0.8333, 0.1667, 0.0984], ["N", 0.1667, 0.6667, 0.1106], ["N", 0.3333, 1.0, 0.1106], ["N", 0.1667, 0.1667, 0.1106], ["N", 0.3333, 0.5, 0.1106], ["N", 0.5, 0.8333, 0.1106], ["N", 0.5, 0.3333, 0.1106], ["N", 0.6667, 0.6667, 0.1106], ["N", 0.8333, 1.0, 0.1106], ["N", 0.6667, 0.1667, 0.1106], ["N", 0.8333, 0.5, 0.1106], ["N", 0.0, 0.8333, 0.1106], ["N", 1.0, 0.3333, 0.1106], ["Ga", 0.1667, 0.6667, 0.1477], ["Ga", 0.3333, 1.0, 0.1477], ["Ga", 0.1667, 0.1667, 0.1477], ["Ga", 0.3333, 0.5, 0.1477], ["Ga", 0.5, 0.8333, 0.1477], ["Ga", 0.5, 0.3333, 0.1477], ["Ga", 0.6667, 0.6667, 0.1477], ["Ga", 0.8333, 1.0, 0.1477], ["Ga", 0.6667, 0.1667, 0.1477], ["Ga", 0.8333, 0.5, 0.1477], ["Ga", 0.0, 0.8333, 0.1477], ["Ga", 1.0, 0.3333, 0.1477], ["N", 0.0, 0.5, 0.1598], ["N", 0.1667, 0.8333, 0.1598], ["N", 0.0, 0.0, 0.1598], ["N", 0.1667, 0.3333, 0.1598], ["N", 0.3333, 0.6667, 0.1598], ["N", 0.3333, 0.1667, 0.1598], ["N", 0.5, 0.5, 0.1598], ["N", 0.6667, 0.8333, 0.1598], ["N", 0.5, 0.0, 0.1598], ["N", 0.6667, 0.3333, 0.1598], ["N", 0.8333, 0.6667, 0.1598], ["N", 0.8333, 0.1667, 0.1598], ["Ga", 0.0, 0.5, 0.1969], ["Ga", 0.1667, 0.8333, 0.1969], ["Ga", 0.0, 0.0, 0.1969], ["Ga", 0.1667, 0.3333, 0.1969], ["Ga", 0.3333, 0.6667, 0.1969], ["Ga", 0.3333, 0.1667, 0.1969], ["Ga", 0.5, 0.5, 0.1969], ["Ga", 0.6667, 0.8333, 0.1969], ["Ga", 0.5, 0.0, 0.1969], ["Ga", 0.6667, 0.3333, 0.1969], ["Ga", 0.8333, 0.6667, 0.1969], ["Ga", 0.8333, 0.1667, 0.1969], ["N", 0.1667, 0.6667, 0.209], ["N", 0.3333, 1.0, 0.209], ["N", 0.1667, 0.1667, 0.209], ["N", 0.3333, 0.5, 0.209], ["N", 0.5, 0.8333, 0.209], ["N", 0.5, 0.3333, 0.209], ["N", 0.6667, 0.6667, 0.209], ["N", 0.8333, 1.0, 0.209], ["N", 0.6667, 0.1667, 0.209], ["N", 0.8333, 0.5, 0.209], ["N", 0.0, 0.8333, 0.209], ["N", 1.0, 0.3333, 0.209], ["H", 0.3333, 1.0, 0.2283], ["H", 0.1667, 0.1667, 0.2283], ["H", 0.3333, 0.5, 0.2283], ["H", 0.5, 0.8333, 0.2283], ["H", 0.6667, 0.6667, 0.2283], ["H", 0.6667, 0.1667, 0.2283], ["H", 0.8333, 0.5, 0.2283], ["H", 0.0, 0.8333, 0.2283], ["H", 1.0, 0.3333, 0.2283], ["O", 0.0229, 0.1619, 0.6807], ["Sr", 0.4858, 0.0747, 0.7067], ["Sr", 0.8234, 0.0681, 0.7051], ["Sr", 0.4874, 0.4278, 0.8772], ["Sr", 0.6627, 0.67, 0.9385], ["O", 0.126, 0.5657, 0.9089], ["O", 0.4754, 0.0098, 0.7873], ["Sr", 0.0305, 0.0999, 0.7711], ["O", 0.4572, 0.0607, 0.6223], ["O", 0.9005, 0.9352, 0.7351], ["Sr", 0.7314, 0.7485, 0.7655], ["O", 0.2896, 0.9416, 0.7372], ["O", 0.4391, 0.8909, 0.9082], ["O", 0.8814, 0.2406, 0.5665], ["Sr", 0.5941, 0.6308, 0.6466], ["O", 0.9899, 0.4989, 0.6758], ["O", 0.3009, 0.5436, 0.7156], ["O", 0.1863, 0.9285, 0.8495], ["O", 0.2904, 0.4339, 0.8464], ["Sr", 0.3742, 0.1393, 0.7664], ["Sr", 0.0058, 0.8404, 0.5902], ["O", 0.2169, 0.9014, 0.5677], ["O", 0.9138, 0.5925, 0.7314], ["O", 0.7589, 0.2295, 0.917], ["Sr", 0.7895, 0.3921, 0.7019], ["O", 0.8064, 0.4054, 0.619], ["Sr", 0.1337, 0.371, 0.8818], ["Sr", 0.5682, 0.2927, 0.6504], ["O", 0.5504, 0.5251, 0.7873], ["Sr", 0.6872, 0.8431, 0.5904], ["O", 0.6291, 0.6276, 0.8509], ["Sr", 0.9296, 0.9637, 0.6493], ["O", 0.2532, 0.5675, 0.7883], ["O", 0.3597, 0.1669, 0.6842], ["Sr", 0.3497, 0.1747, 0.5942], ["O", 0.2064, 0.4227, 0.965], ["Sr", 0.2099, 0.7953, 0.885], ["Sr", 0.6796, 0.5026, 0.5918], ["O", 0.1962, 0.0674, 0.7964], ["Sr", 0.0325, 0.8318, 0.8131], ["O", 0.5911, 0.2862, 0.5669], ["O", 0.9228, 0.5537, 0.8064], ["O", 0.6929, 0.1683, 0.677], ["Sr", 0.9898, 0.3277, 0.9374], ["O", 0.02, 0.1548, 0.8533], ["Sr", 0.0012, 0.476, 0.5851], ["O", 0.7014, 0.8374, 0.6796], ["O", 0.2511, 0.124, 0.9656], ["Sr", 0.4574, 0.6146, 0.8198], ["O", 0.5836, 0.788, 0.9653], ["Sr", 0.6553, 0.3131, 0.9466], ["Sr", 0.582, 0.9529, 0.6492], ["Sr", 0.1481, 0.6789, 0.7015], ["O", 0.7005, 0.5206, 0.6747], ["O", 0.913, 0.2272, 0.7919], ["O", 0.537, 0.0763, 0.9654], ["Sr", 0.3377, 0.7952, 0.7655], ["Sr", 0.9405, 0.3031, 0.6491], ["O", 0.2337, 0.2945, 0.566], ["Sr", 0.8203, 0.0432, 0.828], ["Sr", 0.2417, 0.1858, 0.8358], ["O", 0.4911, 0.7442, 0.6193], ["Sr", 0.2587, 0.9794, 0.6539], ["O", 0.5581, 0.9637, 0.5665], ["O", 0.5114, 0.2645, 0.8453], ["O", 0.4754, 0.3983, 0.6212], ["O", 0.8904, 0.626, 0.5652], ["O", 0.0369, 0.8297, 0.6783], ["Sr", 0.0118, 0.6666, 0.9393], ["Sr", 0.8286, 0.7238, 0.7036], ["Sr", 0.6789, 0.4825, 0.8214], ["Sr", 0.3417, 0.503, 0.5974], ["O", 0.87, 0.7366, 0.9645], ["O", 0.8802, 0.1234, 0.9659], ["O", 0.1023, 0.395, 0.614], ["Sr", 0.0216, 0.1703, 0.5938], ["Sr", 0.6882, 0.0562, 0.769], ["Sr", 0.3351, 0.007, 0.9372], ["O", 0.7281, 0.22, 0.7377], ["Sr", 0.1376, 0.008, 0.7148], ["O", 0.5496, 0.5919, 0.5667], ["Sr", 0.4343, 0.0264, 0.8301], ["O", 0.4481, 0.5647, 0.9104], ["O", 0.5451, 0.4608, 0.9655], ["Sr", 0.4941, 0.7565, 0.7063], ["O", 0.5561, 0.8109, 0.751], ["Sr", 0.0042, 0.9918, 0.8865], ["O", 0.1043, 0.8822, 0.9144], ["O", 0.914, 0.4541, 0.9656], ["Sr", 0.003, 0.9995, 0.9457], ["Sr", 0.3625, 0.838, 0.5933], ["O", 0.8006, 0.7321, 0.6206], ["O", 0.7843, 0.8857, 0.9116], ["Sr", 0.3332, 0.6628, 0.9368], ["Sr", 0.6835, 0.1713, 0.595], ["O", 0.5953, 0.9683, 0.8505], ["Sr", 0.8953, 0.4397, 0.7647], ["O", 0.3838, 0.863, 0.6824], ["O", 0.858, 0.896, 0.7985], ["Sr", 0.334, 0.3327, 0.9375], ["O", 0.2579, 0.6234, 0.5673], ["O", 0.8025, 0.0542, 0.6215], ["O", 0.4853, 0.2581, 0.9128], ["O", 0.2388, 0.2326, 0.741], ["Sr", 0.5846, 0.7912, 0.8815], ["Sr", 0.3485, 0.4769, 0.757], ["Sr", 0.6721, 0.0003, 0.9375], ["Sr", 0.5885, 0.1487, 0.8853], ["O", 0.1062, 0.2027, 0.9141], ["O", 0.2143, 0.7954, 0.9652], ["Sr", 0.2511, 0.3217, 0.6953], ["Sr", 0.9056, 0.6098, 0.6478], ["O", 0.9248, 0.9597, 0.5657], ["Sr", 0.0711, 0.4313, 0.8158], ["O", 0.133, 0.0322, 0.62]]}, "structure_after_r2scan": {"lattice_angstrom": [[9.567, 5.524, 0.0], [-9.567, 5.524, 0.0], [0.0, 0.0, 52.766]], "sites_fractional": [["Ga", 0.0003, 0.5003, 0.5244], ["Ga", 0.1731, 0.8445, 0.5342], ["Ga", 0.9863, 0.9913, 0.533], ["Ga", 0.179, 0.3282, 0.5345], ["Ga", 0.3198, 0.656, 0.5344], ["Ga", 0.3338, 0.1683, 0.5267], ["Ga", 0.5051, 0.5149, 0.5344], ["Ga", 0.6659, 0.8313, 0.526], ["Ga", 0.5104, 0.9956, 0.5341], ["Ga", 0.6518, 0.3221, 0.5338], ["Ga", 0.8432, 0.6601, 0.5332], ["Ga", 0.8381, 0.1776, 0.5337], ["N", 0.165, 0.674, 0.5194], ["N", 0.345, 0.0043, 0.5201], ["N", 0.1591, 0.1554, 0.5194], ["N", 0.3339, 0.4998, 0.5204], ["N", 0.4919, 0.8216, 0.5197], ["N", 0.4971, 0.3419, 0.5197], ["N", 0.679, 0.6694, 0.5194], ["N", 0.829, 0.0062, 0.5192], ["N", 0.6674, 0.1658, 0.5202], ["N", 0.8247, 0.4867, 0.519], ["N", 0.0022, 0.8331, 0.5203], ["N", 0.0124, 0.3363, 0.5199], ["Ga", 0.169, 0.6702, 0.4823], ["Ga", 0.3351, 0.9993, 0.4828], ["Ga", 0.1643, 0.1653, 0.4825], ["Ga", 0.3334, 0.5, 0.4837], ["Ga", 0.4971, 0.8317, 0.4826], ["Ga", 0.5011, 0.3363, 0.4827], ["Ga", 0.6682, 0.6652, 0.4824], ["Ga", 0.8342, 0.0024, 0.4823], ["Ga", 0.6667, 0.1666, 0.4835], ["Ga", 0.8299, 0.4981, 0.4821], ["Ga", 0.0006, 0.8334, 0.4835], ["Ga", 0.0019, 0.3314, 0.4825], ["N", 0.0, 0.5, 0.4704], ["N", 0.1667, 0.8333, 0.4704], ["N", 0.0, 0.0, 0.4704], ["N", 0.1667, 0.3333, 0.4704], ["N", 0.3333, 0.6667, 0.4704], ["N", 0.3333, 0.1667, 0.4704], ["N", 0.5, 0.5, 0.4704], ["N", 0.6667, 0.8333, 0.4704], ["N", 0.5, 0.0, 0.4704], ["N", 0.6667, 0.3333, 0.4704], ["N", 0.8333, 0.6667, 0.4704], ["N", 0.8333, 0.1667, 0.4704], ["Ga", 0.0, 0.5, 0.4333], ["Ga", 0.1667, 0.8333, 0.4333], ["Ga", 0.0, 0.0, 0.4333], ["Ga", 0.1667, 0.3333, 0.4333], ["Ga", 0.3333, 0.6667, 0.4333], ["Ga", 0.3333, 0.1667, 0.4333], ["Ga", 0.5, 0.5, 0.4333], ["Ga", 0.6667, 0.8333, 0.4333], ["Ga", 0.5, 0.0, 0.4333], ["Ga", 0.6667, 0.3333, 0.4333], ["Ga", 0.8333, 0.6667, 0.4333], ["Ga", 0.8333, 0.1667, 0.4333], ["N", 0.1667, 0.6667, 0.4212], ["N", 0.3333, 1.0, 0.4212], ["N", 0.1667, 0.1667, 0.4212], ["N", 0.3333, 0.5, 0.4212], ["N", 0.5, 0.8333, 0.4212], ["N", 0.5, 0.3333, 0.4212], ["N", 0.6667, 0.6667, 0.4212], ["N", 0.8333, 1.0, 0.4212], ["N", 0.6667, 0.1667, 0.4212], ["N", 0.8333, 0.5, 0.4212], ["N", 0.0, 0.8333, 0.4212], ["N", 1.0, 0.3333, 0.4212], ["Ga", 0.1667, 0.6667, 0.3841], ["Ga", 0.3333, 1.0, 0.3841], ["Ga", 0.1667, 0.1667, 0.3841], ["Ga", 0.3333, 0.5, 0.3841], ["Ga", 0.5, 0.8333, 0.3841], ["Ga", 0.5, 0.3333, 0.3841], ["Ga", 0.6667, 0.6667, 0.3841], ["Ga", 0.8333, 1.0, 0.3841], ["Ga", 0.6667, 0.1667, 0.3841], ["Ga", 0.8333, 0.5, 0.3841], ["Ga", 0.0, 0.8333, 0.3841], ["Ga", 1.0, 0.3333, 0.3841], ["N", 0.0, 0.5, 0.3719], ["N", 0.1667, 0.8333, 0.3719], ["N", 0.0, 0.0, 0.3719], ["N", 0.1667, 0.3333, 0.3719], ["N", 0.3333, 0.6667, 0.3719], ["N", 0.3333, 0.1667, 0.3719], ["N", 0.5, 0.5, 0.3719], ["N", 0.6667, 0.8333, 0.3719], ["N", 0.5, 0.0, 0.3719], ["N", 0.6667, 0.3333, 0.3719], ["N", 0.8333, 0.6667, 0.3719], ["N", 0.8333, 0.1667, 0.3719], ["Ga", 0.0, 0.5, 0.3349], ["Ga", 0.1667, 0.8333, 0.3349], ["Ga", 0.0, 0.0, 0.3349], ["Ga", 0.1667, 0.3333, 0.3349], ["Ga", 0.3333, 0.6667, 0.3349], ["Ga", 0.3333, 0.1667, 0.3349], ["Ga", 0.5, 0.5, 0.3349], ["Ga", 0.6667, 0.8333, 0.3349], ["Ga", 0.5, 0.0, 0.3349], ["Ga", 0.6667, 0.3333, 0.3349], ["Ga", 0.8333, 0.6667, 0.3349], ["Ga", 0.8333, 0.1667, 0.3349], ["N", 0.1667, 0.6667, 0.3227], ["N", 0.3333, 1.0, 0.3227], ["N", 0.1667, 0.1667, 0.3227], ["N", 0.3333, 0.5, 0.3227], ["N", 0.5, 0.8333, 0.3227], ["N", 0.5, 0.3333, 0.3227], ["N", 0.6667, 0.6667, 0.3227], ["N", 0.8333, 1.0, 0.3227], ["N", 0.6667, 0.1667, 0.3227], ["N", 0.8333, 0.5, 0.3227], ["N", 0.0, 0.8333, 0.3227], ["N", 1.0, 0.3333, 0.3227], ["H", 0.3333, 1.0, 0.3034], ["H", 0.1667, 0.1667, 0.3034], ["H", 0.3333, 0.5, 0.3034], ["H", 0.5, 0.8333, 0.3034], ["H", 0.6667, 0.6667, 0.3034], ["H", 0.6667, 0.1667, 0.3034], ["H", 0.8333, 0.5, 0.3034], ["H", 0.0, 0.8333, 0.3034], ["H", 1.0, 0.3333, 0.3034], ["Ga", 0.9853, 0.4905, 0.9982], ["Ga", 0.1776, 0.8295, 0.9979], ["Ga", 0.0003, 0.0014, 0.0069], ["Ga", 0.1725, 0.3493, 0.9975], ["Ga", 0.3327, 0.6662, 0.0048], ["Ga", 0.3194, 0.1588, 0.9979], ["Ga", 0.5097, 0.4954, 0.9976], ["Ga", 0.6524, 0.8248, 0.9979], ["Ga", 0.5048, 0.0134, 0.9976], ["Ga", 0.6671, 0.334, 0.007], ["Ga", 0.838, 0.6795, 0.9978], ["Ga", 0.8431, 0.1616, 0.998], ["N", 0.1587, 0.6554, 0.0121], ["N", 0.3342, 0.0014, 0.0114], ["N", 0.1638, 0.1762, 0.0123], ["N", 0.3456, 0.5043, 0.012], ["N", 0.4957, 0.8409, 0.012], ["N", 0.4922, 0.3225, 0.0123], ["N", 0.6672, 0.6673, 0.0114], ["N", 0.825, 0.9886, 0.0125], ["N", 0.6782, 0.1699, 0.0122], ["N", 0.8304, 0.5085, 0.0126], ["N", 0.0115, 0.8373, 0.012], ["N", 0.0005, 0.3336, 0.0115], ["Ga", 0.1643, 0.665, 0.0492], ["Ga", 0.3336, 0.0003, 0.0482], ["Ga", 0.1685, 0.1703, 0.0494], ["Ga", 0.3351, 0.4992, 0.0491], ["Ga", 0.5007, 0.8358, 0.0491], ["Ga", 0.4968, 0.332, 0.0494], ["Ga", 0.6667, 0.6667, 0.0482], ["Ga", 0.8301, 0.9984, 0.0495], ["Ga", 0.6682, 0.1648, 0.0493], ["Ga", 0.8352, 0.5034, 0.0496], ["Ga", 0.0017, 0.8317, 0.0493], ["Ga", 0.0003, 0.3334, 0.0482], ["N", 0.0, 0.5, 0.0614], ["N", 0.1667, 0.8333, 0.0614], ["N", 0.0, 0.0, 0.0614], ["N", 0.1667, 0.3333, 0.0614], ["N", 0.3333, 0.6667, 0.0614], ["N", 0.3333, 0.1667, 0.0614], ["N", 0.5, 0.5, 0.0614], ["N", 0.6667, 0.8333, 0.0614], ["N", 0.5, 0.0, 0.0614], ["N", 0.6667, 0.3333, 0.0614], ["N", 0.8333, 0.6667, 0.0614], ["N", 0.8333, 0.1667, 0.0614], ["Ga", 0.0, 0.5, 0.0984], ["Ga", 0.1667, 0.8333, 0.0984], ["Ga", 0.0, 0.0, 0.0984], ["Ga", 0.1667, 0.3333, 0.0984], ["Ga", 0.3333, 0.6667, 0.0984], ["Ga", 0.3333, 0.1667, 0.0984], ["Ga", 0.5, 0.5, 0.0984], ["Ga", 0.6667, 0.8333, 0.0984], ["Ga", 0.5, 0.0, 0.0984], ["Ga", 0.6667, 0.3333, 0.0984], ["Ga", 0.8333, 0.6667, 0.0984], ["Ga", 0.8333, 0.1667, 0.0984], ["N", 0.1667, 0.6667, 0.1106], ["N", 0.3333, 1.0, 0.1106], ["N", 0.1667, 0.1667, 0.1106], ["N", 0.3333, 0.5, 0.1106], ["N", 0.5, 0.8333, 0.1106], ["N", 0.5, 0.3333, 0.1106], ["N", 0.6667, 0.6667, 0.1106], ["N", 0.8333, 1.0, 0.1106], ["N", 0.6667, 0.1667, 0.1106], ["N", 0.8333, 0.5, 0.1106], ["N", 0.0, 0.8333, 0.1106], ["N", 1.0, 0.3333, 0.1106], ["Ga", 0.1667, 0.6667, 0.1477], ["Ga", 0.3333, 1.0, 0.1477], ["Ga", 0.1667, 0.1667, 0.1477], ["Ga", 0.3333, 0.5, 0.1477], ["Ga", 0.5, 0.8333, 0.1477], ["Ga", 0.5, 0.3333, 0.1477], ["Ga", 0.6667, 0.6667, 0.1477], ["Ga", 0.8333, 1.0, 0.1477], ["Ga", 0.6667, 0.1667, 0.1477], ["Ga", 0.8333, 0.5, 0.1477], ["Ga", 0.0, 0.8333, 0.1477], ["Ga", 1.0, 0.3333, 0.1477], ["N", 0.0, 0.5, 0.1598], ["N", 0.1667, 0.8333, 0.1598], ["N", 0.0, 0.0, 0.1598], ["N", 0.1667, 0.3333, 0.1598], ["N", 0.3333, 0.6667, 0.1598], ["N", 0.3333, 0.1667, 0.1598], ["N", 0.5, 0.5, 0.1598], ["N", 0.6667, 0.8333, 0.1598], ["N", 0.5, 0.0, 0.1598], ["N", 0.6667, 0.3333, 0.1598], ["N", 0.8333, 0.6667, 0.1598], ["N", 0.8333, 0.1667, 0.1598], ["Ga", 0.0, 0.5, 0.1969], ["Ga", 0.1667, 0.8333, 0.1969], ["Ga", 0.0, 0.0, 0.1969], ["Ga", 0.1667, 0.3333, 0.1969], ["Ga", 0.3333, 0.6667, 0.1969], ["Ga", 0.3333, 0.1667, 0.1969], ["Ga", 0.5, 0.5, 0.1969], ["Ga", 0.6667, 0.8333, 0.1969], ["Ga", 0.5, 0.0, 0.1969], ["Ga", 0.6667, 0.3333, 0.1969], ["Ga", 0.8333, 0.6667, 0.1969], ["Ga", 0.8333, 0.1667, 0.1969], ["N", 0.1667, 0.6667, 0.209], ["N", 0.3333, 1.0, 0.209], ["N", 0.1667, 0.1667, 0.209], ["N", 0.3333, 0.5, 0.209], ["N", 0.5, 0.8333, 0.209], ["N", 0.5, 0.3333, 0.209], ["N", 0.6667, 0.6667, 0.209], ["N", 0.8333, 1.0, 0.209], ["N", 0.6667, 0.1667, 0.209], ["N", 0.8333, 0.5, 0.209], ["N", 0.0, 0.8333, 0.209], ["N", 1.0, 0.3333, 0.209], ["H", 0.3333, 1.0, 0.2283], ["H", 0.1667, 0.1667, 0.2283], ["H", 0.3333, 0.5, 0.2283], ["H", 0.5, 0.8333, 0.2283], ["H", 0.6667, 0.6667, 0.2283], ["H", 0.6667, 0.1667, 0.2283], ["H", 0.8333, 0.5, 0.2283], ["H", 0.0, 0.8333, 0.2283], ["H", 1.0, 0.3333, 0.2283], ["O", 0.9986, 0.1479, 0.6812], ["Sr", 0.4585, 0.0758, 0.7082], ["Sr", 0.7909, 0.0438, 0.7043], ["Sr", 0.4598, 0.419, 0.8789], ["Sr", 0.6647, 0.6732, 0.9387], ["O", 0.1168, 0.5658, 0.9104], ["O", 0.4315, 0.0182, 0.7886], ["Sr", 0.9865, 0.0963, 0.7698], ["O", 0.443, 0.0583, 0.6224], ["O", 0.8655, 0.9199, 0.7343], ["Sr", 0.6729, 0.7704, 0.7646], ["O", 0.2593, 0.9564, 0.7366], ["O", 0.4381, 0.8929, 0.9091], ["O", 0.8721, 0.2382, 0.5665], ["Sr", 0.5773, 0.6262, 0.646], ["O", 0.969, 0.4896, 0.6751], ["O", 0.2756, 0.5465, 0.7165], ["O", 0.1406, 0.9035, 0.851], ["O", 0.1968, 0.4476, 0.8423], ["Sr", 0.3399, 0.1506, 0.7655], ["Sr", 0.9952, 0.8358, 0.5902], ["O", 0.2079, 0.9004, 0.5674], ["O", 0.9048, 0.5958, 0.7276], ["O", 0.7657, 0.2303, 0.9148], ["Sr", 0.7654, 0.3859, 0.7014], ["O", 0.796, 0.4013, 0.6184], ["Sr", 0.0587, 0.3409, 0.8804], ["Sr", 0.542, 0.2867, 0.6509], ["O", 0.4924, 0.5481, 0.7863], ["Sr", 0.6768, 0.8408, 0.5907], ["O", 0.564, 0.6189, 0.8507], ["Sr", 0.9122, 0.9562, 0.6487], ["O", 0.2158, 0.5955, 0.7873], ["O", 0.3357, 0.1687, 0.6837], ["Sr", 0.3355, 0.1694, 0.5942], ["O", 0.2069, 0.4226, 0.9653], ["Sr", 0.2018, 0.786, 0.8846], ["Sr", 0.6687, 0.4988, 0.5916], ["O", 0.1545, 0.0766, 0.7962], ["Sr", 0.9863, 0.8414, 0.8137], ["O", 0.5837, 0.2839, 0.5662], ["O", 0.8671, 0.5757, 0.8051], ["O", 0.6729, 0.1575, 0.6794], ["Sr", 0.9949, 0.3329, 0.9385], ["O", 0.9787, 0.1311, 0.8532], ["Sr", 0.9901, 0.4723, 0.5857], ["O", 0.6762, 0.8273, 0.6783], ["O", 0.2508, 0.1271, 0.9654], ["Sr", 0.398, 0.6317, 0.8207], ["O", 0.5869, 0.7928, 0.9653], ["Sr", 0.6593, 0.3177, 0.945], ["Sr", 0.5623, 0.951, 0.6491], ["Sr", 0.1204, 0.6717, 0.7011], ["O", 0.6817, 0.513, 0.6738], ["O", 0.8816, 0.2438, 0.7905], ["O", 0.5408, 0.0823, 0.9651], ["Sr", 0.3103, 0.8149, 0.7635], ["Sr", 0.9239, 0.2952, 0.6491], ["O", 0.2227, 0.2925, 0.5663], ["Sr", 0.7818, 0.0546, 0.827], ["Sr", 0.2001, 0.2266, 0.8311], ["O", 0.4789, 0.742, 0.6188], ["Sr", 0.2388, 0.9753, 0.6545], ["O", 0.5497, 0.9627, 0.5665], ["O", 0.4466, 0.2781, 0.8415], ["O", 0.4637, 0.3947, 0.6203], ["O", 0.8816, 0.6227, 0.5652], ["O", 0.0117, 0.8243, 0.6769], ["Sr", 0.0132, 0.6697, 0.9402], ["Sr", 0.8053, 0.7157, 0.7034], ["Sr", 0.6205, 0.4971, 0.8188], ["Sr", 0.3307, 0.4993, 0.597], ["O", 0.8717, 0.7407, 0.9649], ["O", 0.8805, 0.1256, 0.9658], ["O", 0.0909, 0.3898, 0.6143], ["Sr", 0.0105, 0.1665, 0.5941], ["Sr", 0.6485, 0.0951, 0.7693], ["Sr", 0.3334, 0.0074, 0.9375], ["O", 0.6453, 0.2593, 0.7422], ["Sr", 0.104, 0.0065, 0.7136], ["O", 0.5413, 0.5904, 0.5663], ["Sr", 0.3808, 0.036, 0.8308], ["O", 0.4568, 0.5759, 0.9117], ["O", 0.5458, 0.4607, 0.9653], ["Sr", 0.4649, 0.7572, 0.7041], ["O", 0.5436, 0.8771, 0.7444], ["Sr", 0.009, 0.9837, 0.8837], ["O", 0.1062, 0.8822, 0.9147], ["O", 0.9125, 0.4538, 0.966], ["Sr", 0.0009, 0.0008, 0.9431], ["Sr", 0.353, 0.836, 0.5928], ["O", 0.7855, 0.7278, 0.6199], ["O", 0.7864, 0.8857, 0.9114], ["Sr", 0.333, 0.6653, 0.9365], ["Sr", 0.6725, 0.1693, 0.5951], ["O", 0.5553, 0.9736, 0.8508], ["Sr", 0.8411, 0.4642, 0.7641], ["O", 0.3566, 0.8638, 0.6813], ["O", 0.8094, 0.906, 0.7979], ["Sr", 0.3319, 0.3352, 0.9376], ["O", 0.2513, 0.622, 0.5669], ["O", 0.7871, 0.0517, 0.6215], ["O", 0.4834, 0.2583, 0.9124], ["O", 0.1923, 0.2299, 0.7404], ["Sr", 0.5774, 0.7934, 0.8817], ["Sr", 0.2833, 0.4676, 0.7582], ["Sr", 0.6751, 0.0022, 0.9374], ["Sr", 0.5749, 0.1336, 0.8863], ["O", 0.1081, 0.2092, 0.9119], ["O", 0.2173, 0.7979, 0.9656], ["Sr", 0.2247, 0.3208, 0.6958], ["Sr", 0.8873, 0.603, 0.6476], ["O", 0.9173, 0.9568, 0.5654], ["Sr", 0.0249, 0.4639, 0.8136], ["O", 0.1172, 0.0291, 0.6193]]}, "definitions": "The barrier for holes is the channel's valence edge less the insulator's, and that for electrons is the insulator's conduction edge less the channel's. By our own rule, the glass's valence edge passes over one filled level for every 20 anions, which in oxides usually puts it 0.2 to 0.7 eV under the highest, and with nitrogen can put it further. Its conduction edge passes over up to as many empty levels that are spread over fewer than ten atoms.", "run_times": ["r²SCAN and HSE06 on the channel's crystal (4 atoms): 11 s on 16 vCPUs (Intel Xeon).", "melt, quench and vibrations of the glass with PET-MAD, 6 runs (100 atoms): 852 to 1,405 s each on 4 vCPUs (AMD EPYC, Intel Xeon).", "r²SCAN relaxation of the glass in the DFT code, 6 runs (100 atoms): 129 to 1,080 s each on 16 vCPUs (AMD EPYC, Intel Xeon).", "levels of the glass in the DFT code, once with HSE06 and twice with dielectric-dependent PBE0, 6 runs (100 atoms): 289 to 394 s each on 16 vCPUs (AMD EPYC, Intel Xeon).", "melt and quench of the insulator on the channel with PET-MAD, 10 runs (283 atoms): 1,301 to 3,777 s each on 16 vCPUs (AMD EPYC).", "r²SCAN relaxation of the stack in the DFT code, 10 runs (373 atoms): 446 to 1,446 s each on 16 vCPUs (AMD EPYC, Intel Xeon)."]}